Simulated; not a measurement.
{"formula": "BaCuMnSe3", "space_group": "Cmcm", "property": "magnetic ground state among collinear orders", "method": {"name": "r²SCAN", "program": "dft", "known_error": "On metals of V to Ni other than oxides and halides in our tests, it told rightly whether a magnet has a net moment or is an antiferromagnet in 82 of 96, made strong magnets' net moments 14% too large on average, and gave moments to 13 of 22 that have no magnetic order. Its competing phases and elements may have used any of our builds. Put on one zero, their energies agreed within 0.13 meV per atom in nine of ten, but about one magnetic run in fifty ended in another state."}, "notes": ["The moments are spins alone, and a site's is that within a sphere whose radius is about 0.4 of its atom's shortest bond.", "A label such as Se1 counts that element's sites, in the structure's order.", "The polarisation is averaged over about 0.1 eV.", "Moments that are too large can reverse the polarisation's sign, as they do in iron.", "In our tests r²SCAN made most magnetic metals' net moments too large, a few by over half. A weak moment can be several times too large, and even a large one may not be real.", "Without a U, r²SCAN can turn an insulating sulfide or selenide with moments into a metal, as r²SCAN did GaV₄S₈ in our tests, though most such metals had no gap in HSE06 either."], "caution": "Some of these results are doubtful; see the notes after them.", "structure": {"cell": {"a": 4.048, "b": 13.784, "c": 10.063}, "sites": [["Ba", "4c", 0, 0.2496, 0.25], ["Cu", "4c", 0, 0.5362, 0.25], ["Mn", "4a", 0, 0, 0], ["Se", "4c", 0, 0.9403, 0.25], ["Se", "8f", 0, 0.3721, 0.546]], "relaxed_in": "r²SCAN", "starting_structure": "a calculated one from the Alexandria database"}, "values": {"magnetic_order": "ferromagnetic", "kind_of_order_is_decided_in_this_method": true, "net_moment_μB_per_formula_unit": 4.02, "magnetisation_T": 0.33, "site_moments_μB": {"Cu": -0.11, "Mn": 4.15, "Se1": -0.08, "Se2": -0.05}, "spin_polarisation_at_fermi_level_percent": 89, "list_of_orders": [{"order": "parallel spins", "energy_meV_per_magnetic_atom": 0}, {"order": "spins opposed in none of the Mn–Mn pairs at 4.05 Å, none at 5.03 Å and half at 7.18 Å", "energy_meV_per_magnetic_atom": 12.8}, {"order": "spins opposed in none of the Mn–Mn pairs at 4.05 Å, none at 5.03 Å and all at 7.18 Å", "energy_meV_per_magnetic_atom": 20}, {"order": "spins opposed in none of the Mn–Mn pairs at 4.05 Å, half at 5.03 Å and none at 7.18 Å", "energy_meV_per_magnetic_atom": 31}, {"order": "spins opposed in none of the Mn–Mn pairs at 4.05 Å, all at 5.03 Å and none at 7.18 Å", "energy_meV_per_magnetic_atom": 52}]}, "ground_state": {"method": "r²SCAN", "program": "dft", "energy_above_hull_meV_per_atom": 48}, "notes_on_the_results": {"notes": ["By their coarse meshes of k-points, the list's energies can be several meV off.", "The pairs that Se bridges at over 140° are Mn–Se–Mn at 5.03 Å (144°).", "This is the lowest state found from ten collinear starts. The list's distances and energies, per Mn, are from rougher runs with fewer k-points, on the structure relaxed from parallel spins. With the two compared states relaxed and with the full k-points, the best other state of short period (spins opposed in none of the pairs at 4.05 Å, none at 5.03 Å and all at 7.18 Å) lies 16.5 meV per Mn higher. An order that turns over less often, as with two layers up and two down, or unevenly, as with one spin in four, lies closer to parallel spins, at +12.4 meV per Mn with the full k-points, but isn't counted as the best other state. The list leaves out further states, from +48 up.", "It isn't a half-metal: the minority spin has a gap of 1.15 eV, but the Fermi level lies 0.10 eV below it."]}}